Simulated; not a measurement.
{"formula": "C3H8ON2", "space_group": "Fdd2", "property": "effective masses", "method": {"name": "r²SCAN+rVV10 without spin–orbit coupling or phonons, as the bare bands' conductivity masses, averaged over each edge's carriers at 300 K", "program": "The DFT code and BoltzTraP2 26.3.1", "known_error": "We have no test on crystals of molecules, whose masses depend strongly on the functional, and whose real carriers often hop as small polarons."}, "notes": ["A carrier's mass is the harmonic mean over directions.", "The distance to the next band is the least at one k-point, among the states within 0.1 eV of the edge.", "Coordinates of k are in the reciprocal axes of the conventional cell.", "The remaining notes are on the crystal's structure and ground state.", "In a crystal of molecules, the gap in r²SCAN+rVV10 was typically 35 to 45% narrower than by G₀W₀ in our tests."], "structure": {"cell": {"a": 11.108, "b": 18.712, "c": 4.535}, "sites": [["C", "8a", 0, 0, 0], ["C", "16b", 0.0701, 0.1755, 0.2701], ["H", "16b", -0.0005, 0.1639, 0.4302], ["H", "16b", 0.0288, 0.2025, 0.0825], ["H", "16b", 0.0807, 0.4698, 0.8811], ["H", "16b", 0.1083, 0.1248, 0.1943], ["O", "8a", 0, 0, 0.7248], ["N", "16b", 0.0911, 0.4709, 0.6584]], "relaxed_in": "r²SCAN+rVV10", "starting_structure": "a measured one from the Crystallography Open Database"}, "values": {"electron_mass_mₑ": 0.94, "electron_masses_by_direction_mₑ": {"along a": 0.86, "along c": 0.95, "along b": 1.0}, "electron_density_of_states_mass_mₑ": 0.93, "effective_density_of_conduction_states_at_300_K_per_cm3": 2.3e+19, "conduction_bottom_at": "Γ", "distance_to_the_next_conduction_band_eV": 0.65, "hole_mass_mₑ": 2.7, "hole_masses_by_direction_mₑ": {"along a": 1.2, "along c": 5.7, "along b": 8.8}, "hole_density_of_states_mass_mₑ": 5.1, "effective_density_of_valence_states_at_300_K_per_cm3": 2.9e+20, "valence_top_at": "near k = (0, 0.75, 0)", "distance_to_the_next_valence_band_eV": 0.0}, "ground_state": {"method": "r²SCAN+rVV10", "program": "dft", "energy_above_hull_meV_per_atom": 96, "magnetic_order": "none"}, "notes_on_the_results": {"notes": ["The remaining notes are on the crystal's structure and ground state.", "Its volume ends 8% smaller than in the measured structure from which it began. The calculation leaves out thermal and zero-point expansion.", "Another structure of this formula, one from the Materials Project in space group P2_1/c, made of separate C₃H₈ON₂ molecules whose atoms are bonded differently, lies 8 meV per atom below the crystal."]}, "run_times": {"this_property": ["r²SCAN+rVV10 single point with band energies, 5 runs (28 atoms, 48 k-points): from 12 s (bands at 51 k-points) to 45 s (bands at 320 k-points) on 16 vCPUs, summing to 2.4 min.", "r²SCAN+rVV10 single point with band energies (28 atoms, 48 k-points, bands at 4 k-points): 17 s on 4 vCPUs (AMD EPYC).", "BoltzTraP2, band interpolation and Boltzmann transport (28 atoms, 4 bands, 360 irreducible k-points): 14 s on 4 vCPUs (Intel Xeon).", "Together these used 40 vCPU-minutes."]}}